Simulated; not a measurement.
{"formula": "LaSiP3", "space_group": "P2_1/c", "property": "phonon spectrum", "method": {"name": "harmonic phonons by finite displacements in r²SCAN", "program": "The DFT code for the forces and phonopy 4.13 for the interpolation, with our own scripts for the force constants and sums", "known_error": "In our tests of r²SCAN on insulators without moments, the highest optical frequency at Γ, without any longitudinal shift, was typically 1.3% from the measured one (91 crystals) and the entropy at 298 K 1.2% (62), with nine in ten within about 6 and 4%, but one soft polar mode was 30% too low."}, "notes": ["The force constants are from frozen waves at 8 distinct wavevectors, on a superlattice that is at least 8 Å across.", "The LO–TO splitting is from Born charges and ε∞ found by perturbation theory with r²SCAN.", "On a superlattice under 10 Å across the displacements may be off by 5% or more, since it has few of the long waves on which they rest.", "The sums over the modes are given whether or not the crystal survives to each temperature, and leave out anharmonicity and thermal expansion.", "An instability between the calculated wavevectors could be missed, as could a weak one to a uniform strain.", "The Debye temperature is that of a Debye spectrum with the same mean frequency, and can lie far from the usual one, which rests on the sound waves.", "The dispersion's lines are in the reciprocal axes of the conventional cell, and run from Γ up to the wave that doubles the primitive cell. A point with * is interpolated, which is least sure for the lowest branches, and can make a real mode imaginary. At ζ = 0 the longitudinal modes have their shift for that direction. On a superlattice under 10 Å across, a low mode with * can be off by half or more, as one was in our test of HfVGe.", "Wavevectors q are in the reciprocal axes of the conventional cell."], "structure": {"cell": {"a": 4.359, "b": 12.88, "c": 7.904, "beta": 93.62}, "sites": [["La", "4e", 0.1724, 0.1876, 0.0402], ["Si", "4e", 0.4724, 0.5542, 0.82], ["P", "4e", 0.1601, 0.058, 0.4555], ["P", "4e", 0.3213, 0.7099, 0.7429], ["P", "4e", 0.3321, 0.526, 0.3986]], "relaxed_in": "r²SCAN", "starting_structure": "a calculated one from the Open Quantum Materials Database"}, "values": {"has_imaginary_modes": false, "highest_frequency_cm-1": 536, "optical_frequencies_at_gamma_cm-1": [56, 67, 69, 70, 70, 85, 94, 98, 107, 108, 112, 114, 114, 127, 136, 155, 163, 179, 179, 180, 189, 190, 192, 207, 211, 214, 215, 215, 218, 228, 233, 244, 245, 260, 265, 271, 272, 326, 326, 356, 358, 390, 391, 427, 427, 448, 449, 459, 459, 459, 461, 499, 499, 501, 511, 527, 536], "frequencies_at_zone_boundary_cm-1": {"q = (0, 1/2, 0)": [35, 35, 40, 40, 63, 63, 73, 73, 83, 83, 103, 103, 107, 107, 116, 116, 136, 136, 159, 159, 180, 180, 185, 185, 194, 194, 209, 209, 213, 213, 219, 219, 238, 238, 244, 244, 263, 263, 272, 272, 326, 326, 357, 357, 390, 390, 427, 427, 448, 448, 459, 459, 460, 460, 500, 500, 513, 513, 532, 532], "q = (0, 1/2, 1/2)": [50, 50, 66, 66, 70, 70, 80, 80, 95, 95, 105, 105, 110, 110, 130, 130, 141, 141, 153, 153, 164, 164, 173, 173, 189, 189, 209, 209, 213, 213, 222, 222, 230, 230, 246, 246, 262, 262, 264, 264, 346, 346, 346, 346, 387, 387, 429, 429, 451, 451, 458, 458, 480, 480, 489, 489, 518, 518, 520, 520], "q = (0, 0, 1/2)": [51, 51, 63, 63, 73, 73, 82, 82, 87, 87, 108, 108, 117, 117, 126, 126, 141, 141, 154, 154, 167, 167, 171, 171, 189, 189, 209, 209, 213, 213, 222, 222, 230, 230, 247, 247, 262, 262, 263, 263, 346, 346, 346, 346, 387, 387, 429, 429, 451, 451, 458, 458, 480, 480, 490, 490, 515, 515, 521, 521], "q = (1/2, 1/2, 1/2)": [60, 60, 85, 85, 88, 88, 104, 104, 112, 112, 120, 120, 122, 122, 138, 138, 139, 139, 155, 155, 168, 168, 178, 178, 187, 187, 191, 191, 198, 198, 215, 215, 237, 237, 243, 243, 255, 255, 260, 260, 347, 347, 353, 353, 375, 375, 439, 439, 447, 447, 465, 465, 477, 477, 479, 479, 508, 508, 517, 517], "q = (1/2, 0, 1/2)": [60, 60, 85, 85, 89, 89, 104, 104, 110, 110, 120, 120, 125, 125, 134, 134, 142, 142, 155, 155, 167, 167, 178, 178, 188, 188, 192, 192, 197, 197, 214, 214, 237, 237, 244, 244, 256, 256, 259, 259, 347, 347, 353, 353, 375, 375, 439, 439, 447, 447, 465, 465, 477, 477, 479, 479, 508, 508, 517, 517], "q = (1/2, 0, 0)": [67, 73, 74, 81, 83, 94, 98, 101, 107, 109, 114, 120, 121, 129, 132, 133, 136, 141, 142, 144, 168, 169, 174, 177, 185, 192, 199, 199, 201, 204, 217, 222, 228, 228, 248, 249, 251, 258, 264, 266, 335, 336, 361, 362, 376, 377, 441, 442, 449, 449, 465, 466, 467, 468, 482, 484, 506, 509, 516, 516], "q = (1/2, 1/2, 0)": [70, 70, 78, 78, 89, 89, 99, 99, 107, 107, 121, 121, 124, 124, 131, 131, 138, 138, 144, 144, 166, 166, 177, 177, 188, 188, 200, 200, 203, 203, 220, 220, 228, 228, 249, 249, 254, 254, 265, 265, 336, 336, 362, 362, 377, 377, 441, 441, 449, 449, 465, 465, 467, 467, 483, 483, 507, 507, 516, 516]}, "dispersion_cm-1": {"(ζ, 0, 0)": {"ζ = 0": [0, 0, 0, 56, 67, 69, 70, 70, 85, 95, 98, 107, 108, 114, 114, 118, 127, 136, 155, 163, 179, 180, 189, 190, 190, 192, 207, 211, 214, 215, 217, 218, 228, 235, 244, 260, 265, 266, 271, 272, 326, 326, 356, 358, 390, 391, 427, 435, 448, 449, 459, 459, 461, 461, 499, 499, 501, 514, 527, 536], "ζ = 1/4*": [56, 56, 64, 74, 77, 81, 83, 93, 96, 101, 106, 109, 115, 121, 123, 126, 140, 141, 152, 158, 171, 173, 184, 186, 190, 190, 195, 197, 203, 207, 209, 214, 229, 231, 252, 256, 257, 266, 266, 268, 330, 332, 361, 362, 384, 384, 435, 438, 449, 449, 460, 461, 465, 465, 490, 492, 502, 509, 522, 526], "ζ = 1/2": [67, 73, 74, 81, 83, 94, 98, 101, 107, 109, 114, 120, 121, 129, 132, 133, 136, 141, 142, 144, 168, 169, 174, 177, 185, 192, 199, 199, 201, 204, 217, 222, 228, 228, 248, 249, 251, 258, 264, 266, 335, 336, 361, 362, 376, 377, 441, 442, 449, 449, 465, 466, 467, 468, 482, 484, 506, 509, 516, 516]}, "(0, ζ, 0)": {"ζ = 0": [0, 0, 0, 56, 67, 70, 70, 71, 85, 95, 100, 108, 110, 112, 114, 114, 127, 137, 155, 163, 179, 180, 184, 189, 190, 196, 207, 211, 214, 215, 215, 220, 233, 242, 244, 245, 260, 266, 271, 272, 326, 327, 356, 358, 390, 391, 427, 427, 448, 449, 459, 459, 459, 461, 499, 501, 511, 517, 527, 536], "ζ = 1/4*": [18, 21, 33, 49, 57, 68, 73, 78, 84, 87, 101, 104, 107, 110, 115, 116, 131, 137, 156, 162, 179, 180, 184, 187, 192, 195, 208, 211, 213, 213, 217, 220, 235, 241, 244, 245, 261, 265, 271, 272, 326, 327, 356, 358, 390, 390, 427, 427, 448, 449, 459, 459, 459, 461, 500, 501, 511, 515, 529, 535], "ζ = 1/2": [35, 35, 40, 40, 63, 63, 73, 73, 83, 83, 103, 103, 107, 107, 116, 116, 136, 136, 159, 159, 180, 180, 185, 185, 194, 194, 209, 209, 213, 213, 219, 219, 238, 238, 244, 244, 263, 263, 272, 272, 326, 326, 357, 357, 390, 390, 427, 427, 448, 448, 459, 459, 460, 460, 500, 500, 513, 513, 532, 532]}, "(0, 0, ζ)": {"ζ = 0": [0, 0, 0, 56, 69, 69, 70, 70, 85, 96, 98, 107, 111, 112, 114, 114, 127, 136, 155, 163, 179, 180, 186, 189, 190, 192, 207, 211, 214, 215, 215, 218, 228, 234, 244, 258, 260, 265, 271, 272, 326, 328, 356, 358, 390, 391, 427, 430, 448, 449, 459, 459, 461, 476, 499, 499, 501, 511, 527, 536], "ζ = 1/4*": [29, 36, 50, 57, 71, 72, 77, 82, 88, 97, 102, 106, 110, 111, 114, 122, 129, 135, 155, 158, 174, 176, 179, 183, 188, 191, 206, 208, 217, 218, 220, 223, 227, 228, 245, 256, 259, 264, 265, 267, 334, 335, 353, 355, 388, 389, 428, 430, 450, 450, 459, 459, 469, 479, 493, 495, 507, 514, 523, 531], "ζ = 1/2": [51, 51, 63, 63, 73, 73, 82, 82, 87, 87, 108, 108, 117, 117, 126, 126, 141, 141, 154, 154, 167, 167, 171, 171, 189, 189, 209, 209, 213, 213, 222, 222, 230, 230, 247, 247, 262, 262, 263, 263, 346, 346, 346, 346, 387, 387, 429, 429, 451, 451, 458, 458, 480, 480, 490, 490, 515, 515, 521, 521]}}, "density_of_states": {"bin_width_cm-1": 40, "percent_of_modes": [1, 8, 13, 11, 12, 11, 10, 0, 6, 4, 3, 10, 8, 2]}, "mean_frequency_cm-1": 254, "mean_frequency_by_element_cm-1": {"La": 104, "Si": 349, "P": 272}, "debye_temperature_of_the_mean_frequency_K": 487, "widest_gap_cm-1": 54, "branch_groups": [{"branches": 40, "range_cm-1": [0, 272], "kinetic_energy_percent": {"P": 58, "La": 30, "Si": 12}}, {"branches": 4, "range_cm-1": [326, 362], "kinetic_energy_percent": {"P": 94}}, {"branches": 2, "range_cm-1": [375, 391], "kinetic_energy_percent": {"Si": 55, "P": 45}}, {"branches": 4, "range_cm-1": [427, 451], "kinetic_energy_percent": {"P": 73, "Si": 27}}, {"branches": 10, "range_cm-1": [458, 536], "kinetic_energy_percent": {"P": 51, "Si": 49}}], "zero_point_energy_meV_per_atom": 47.2, "vibrational_free_energy_meV_per_atom": {"50 K": 47, "100 K": 44, "200 K": 30, "298 K": 7, "600 K": -103, "1000 K": -308}, "vibrational_entropy_J_per_K_mol_atoms": {"50 K": 2.4, "100 K": 8.0, "200 K": 18.5, "298 K": 26.5, "600 K": 42.6, "1000 K": 55.0}, "isochoric_heat_capacity_J_per_K_mol_atoms": {"50 K": 5.0, "100 K": 11.5, "200 K": 18.6, "298 K": 21.5, "600 K": 24.0, "1000 K": 24.6}, "isochoric_specific_heat_at_298_K_J_per_g_K": 0.413, "mean_on_site_force_constant_N_per_m": {"La": 105, "Si": 241, "P": 165}, "rms_displacement_along_one_axis_at_298_K_Å": {"La": 0.088, "Si": 0.085, "P": 0.091}, "rms_displacement_along_one_axis_at_0_K_Å": {"La": 0.037, "Si": 0.049, "P": 0.051}, "rms_displacement_by_axis_at_298_K_Å": {"La": {"a": 0.083, "b": 0.09, "c": 0.092}, "Si": {"a": 0.086, "b": 0.089, "c": 0.081}, "P": {"a": 0.09, "b": 0.091, "c": 0.093}}}, "ground_state": {"method": "r²SCAN", "program": "dft", "energy_above_hull_meV_per_atom": 5, "magnetic_order": "none"}, "notes_on_the_results": {"notes": ["The optical frequencies at Γ are without the shift of the longitudinal modes, which takes none above the highest.", "The zone's boundary is listed only where a wave doubles the cell. The softest mode there has 60% of its kinetic energy on La and 31% on P, and moves the atoms mostly along c. La moves furthest.", "The remaining notes are on the crystal's structure and ground state.", "The crystal lies 5 meV per atom above another structure of this formula, one from the Materials Project in space group Pna2_1.", "At its size, the gap in r²SCAN is typically 20 to 40% too narrow, by our tests, and can be under half the real one."]}, "run_times": {"this_property": ["r²SCAN single point, 139 runs: from 20 s (20 atoms, 128 k-points) to 2.1 min (40 atoms, 64 k-points) on 16 vCPUs (AMD EPYC), summing to 2.5 h.", "r²SCAN DFPT permittivity and Born charges with their ground state (20 atoms, 56 k-points, further k-points of its own for the field's response): 1.9 min on 16 vCPUs (AMD EPYC).", "phonopy, phonon spectrum and thermal properties from given force constants (20 atoms): 9 s on 4 vCPUs (Intel Xeon).", "phonopy, phonon density of states from given force constants (20 atoms): 3 s on 4 vCPUs (Intel Xeon).", "phonopy, phonon dispersion from given force constants (20 atoms): 2 s on 4 vCPUs (Intel Xeon).", "Together these used 40 vCPU-hours."]}}